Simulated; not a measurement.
{"formula": "BiGaAl2S6", "space_group": "C2/c", "property": "lattice thermal conductivity", "of": {"temperature_K": 600}, "method": {"name": "the phonons' Boltzmann equation with three-phonon, four-phonon and isotope scattering, and wave-like tunnelling between branches, on forces from r²SCAN+rVV10", "program": "The DFT code, phono3py 4.13 and FourPhonon 1.3, with our own scripts for the force constants", "known_error": "Our test against measurement left out runs that failed such a check."}, "notes": ["The crystal is taken as perfectly ordered, and any mixing of its elements on one kind of site, as in a solid solution, would usually lower the conductivity, and greatly if their masses differ widely.", "An element's sites are numbered in the order in which the structure lists them.", "Wavevectors q are in the reciprocal axes of the conventional cell.", "The vibrations are calculated without spin–orbit coupling, which can shift them with such heavy atoms.", "The remaining notes are on the crystal's structure and ground state.", "Without spin–orbit coupling, the gap in r²SCAN+rVV10 of a compound of Pb, Bi or Po can be far wider than the real one, as it is in PbTe and Bi₂Te₃.", "With spin–orbit coupling a gap in r²SCAN+rVV10 is usually too narrow, so it needn't be nearer the real one than the gap without."], "caution": "Some of these results are doubtful; see the notes after them.", "values": {"conductivity_W_per_m_K": null}, "structure": {"cell": {"a": 12.534, "b": 12.477, "c": 6.73, "beta": 112.03}, "sites": [["Bi", "4e", 0, 0.0899, 0.25], ["Ga", "4e", 0, 0.8161, 0.25], ["Al", "8f", 0.0802, 0.4148, 0.1289], ["S", "8f", 0.1195, 0.43, 0.4915], ["S", "8f", 0.1253, 0.2528, 0.0636], ["S", "8f", 0.1287, 0.0685, 0.688]], "relaxed_in": "r²SCAN+rVV10", "starting_structure": "a calculated one from the Alexandria database"}, "ground_state": {"method": "r²SCAN+rVV10", "program": "dft", "energy_above_hull_meV_per_atom": 82, "magnetic_order": "none"}, "notes_on_the_results": {"notes": ["The conductivity isn't settled, since much of the heat would pass by tunnelling between modes, which this method overestimates in a crystal of weakly bound layers, chains or molecules.", "The solution itself came to 0.72 W/(m K), as a mean over directions. That and the figures below may be far off, and count as no values. The force constants were fitted to the forces in 70 randomly displaced supercells, with Born charges found by perturbation theory with r²SCAN.", "By direction, the solution came to 0.44 W/(m K) along a, 0.71 along b and 1.14 along c, and its principal values are 0.32, 0.71 and 1.14. The lowest lies 1° from the normal to b and c. The lowest isn't settled, since much of it is tunnelling between modes, which this method overestimates across weakly bound layers or chains.", "The heat capacity is 1.64 MJ/(m³ K). In displacements as large as classical thermal motion's, the cubic forces are 25% of the harmonic ones. The strongest bonds set that figure, which says little of a loosely held atom. Over all the modes, most of which carry little heat, the phonons' widths are on average 5.8% of their frequencies. Four-phonon collisions make 18% of the scattering of those that carry the heat.", "Half of the heat is carried by phonons below 40 cm⁻¹, and nine tenths below 179, in a spectrum that reaches 554 and whose widest gap runs from 458 to 498. Half is carried by free paths of over 4.1 nm, in modes that hold 2.2% of the heat capacity. Half is carried by phonons that are faster than 1.6 km/s, and half by those that live longer than 3.3 ps. These medians follow whichever modes still carry the heat, so more scattering can raise them.", "By frequency, in steps of 50 cm⁻¹ from zero, the shares of the heat are 59, 19, 10, 3, 3 and 1%, with 4% above 300. By branch, counted from the lowest at each wavevector, the first 6 carry 14, 17, 22, 6, 8 and 2%, and the other 54 together 33%.", "These are the 8 modes with the largest shares of the heat on this mesh of 350 wavevectors, each with its number of equivalent wavevectors, its frequency, speed and lifetime, and their joint share: branch 3 at q = (0, 1/5, 0), ×2, 20 cm⁻¹, 3.6 km/s, 20 ps, 4.0%; branch 3 at q = (1/5, 1/5, 0), ×4, 23 cm⁻¹, 3.0 km/s, 8.6 ps, 2.4%; branch 2 at q = (1/5, 1/5, −1/7), ×4, 19 cm⁻¹, 2.1 km/s, 15 ps, 2.3%; branch 2 at q = (0, 1/5, 1/7), ×4, 19 cm⁻¹, 2.1 km/s, 14 ps, 2.2%; branch 3 at q = (0, 0, 1/7), ×2, 30 cm⁻¹, 3.2 km/s, 8.4 ps, 1.9%; branch 1 at q = (1/5, 1/5, 0), ×4, 13 cm⁻¹, 1.6 km/s, 26 ps, 1.8%; branch 2 at q = (0, 1/5, 0), ×2, 11 cm⁻¹, 2.0 km/s, 25 ps, 1.6%; branch 2 at q = (0, 0, 1/7), ×2, 13 cm⁻¹, 1.7 km/s, 25 ps, 1.5%. The modes nearest Γ also stand for the longer waves that the mesh misses, so their shares, and those of the lowest frequencies, depend on the mesh. The four-phonon rates are sampled at random, so the lifetime and share of a mode that is scattered mostly that way can be far off.", "It would be 19% higher without four-phonon scattering, the same with one isotope of each element, and 1% lower by relaxation times, which treat every collision as resisting the flow. Tunnelling between modes gives 34% of it, or 0.24 W/(m K), which is left out of the shares of the heat above. Our own correction for the longest sound waves, which phono3py's mesh samples poorly, gives 7% of the conductivity. In grains of 100 nm, whose walls scatter every phonon, it is 0.67 W/(m K), or 93% as much. That includes 0.24 W/(m K) of tunnelling, which was calculated again with the walls' scattering added to the modes' widths. Of the heat in those grains, tunnelling aside, half is carried below 44 cm⁻¹ and nine tenths below 198, and the lowest three branches carry 46%. Tunnelling isn't calculated again for the mean values without four-phonon scattering and with one isotope of each element, but is held at 0.24 W/(m K).", "By the fitted force constants, the lowest optical mode at Γ is 33 cm⁻¹, with 76% of its kinetic energy on Bi and 23% on S (13% on S3); and the lowest mode of the waves that double the cell, at q = (1/2, 1/2, 0), is 24 cm⁻¹, with 59% of its kinetic energy on Bi and 35% on S (19% on S2 and 12% on S3). Under 40 cm⁻¹ the fit can be off by tens of cm⁻¹, and can hide a weak instability. A mode can be low because its atoms are heavy, so these shares needn't show which atom is held most loosely.", "At 600 K its phonons are strongly damped. Heat then also shifts their frequencies, which is left out, and can change the value by a third or more.", "A separate calculation of its harmonic spectrum, by frozen waves, found no imaginary mode at its own wavevectors."]}, "run_times": {"this_property": ["Drawing of randomly displaced supercells: 2 s on 4 vCPUs (Intel Xeon).", "r²SCAN+rVV10 single point, 74 runs: from 8 s (60 atoms, 4 k-points) to 35 s (100 atoms, 9 k-points) on 16 vCPUs, summing to 20 min.", "r²SCAN DFPT permittivity and Born charges with their ground state (20 atoms, 36 k-points, further k-points of its own for the field's response): 19 s on 16 vCPUs (AMD EPYC).", "phono3py and FourPhonon, phonon Boltzmann transport with three-phonon scattering and randomly sampled four-phonon processes, after a fit of force constants to given forces (20 atoms, 350 three-phonon q-points): 5.7 min on 16 vCPUs (AMD EPYC).", "Together these used 6.9 vCPU-hours."]}}